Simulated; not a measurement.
{"series": "Displacing O, bonded to 4 Hf, in HfO2 (monoclinic baddeleyite structure)", "what_changes": "the kick's direction (indexed in axes of about 5.1, 5.2 and 5.3 Å, with β = 99°)", "about": "These values are gathered from the members' own records, and the series may have further members that aren't given here. A pair of members is compared in the methods that have both. The methods disagree on it if two put it in opposite orders, each by more than any stated margin, and it's otherwise too close to tell if one is within that margin. Signs are counted likewise. A percentage is null where the mean size is within the margin. Agreement between methods doesn't show that they're right.", "quantities": [{"quantity": "the threshold displacement energy for any lasting damage, in eV", "methods_and_checks": ["Molecular dynamics in r²SCAN, in VASP, from rest, in cells of about 140 to 200 atoms. The damage may be among any of the crystal's elements, and not only the struck one. In oxides this method missed its check against measurements. It sets r²SCAN's least threshold for a vacancy and an interstitial, over 10 to 16 directions, against one study's least threshold for each atom, as measured by irradiation with electrons: Al in Al2O3, 16.4 against 18 eV (−9%, Radiation Effects 74, 181 (1983)); O in Al2O3, 21.6 against 76 eV (−72%, Radiation Effects 74, 181 (1983)); O in MgO, 19.7 against 49 eV (−60%, J. Chem. Phys. 90, 807 (1989)). Other measurements for O in Al2O3 run from 40 to 90 eV. The median error is 60%, against a pass mark of 25%. Of the 3 pairs whose measured values differ by a factor of 1.5 or more, 3 are in the right order, against a mark of 80%, and the error in their log ratios is 81% of those ratios' size, against a mark of 50%. That is 3 of the 6 atoms that were planned, and the rest were left out for their cost and their little use in chips. Our damage may be among any element and has to last only a picosecond or less, whereas a measurement is put down to one element, and sees only defects that last far longer. The cause of the miss isn't known. These lowest pairs were each run for 0.5 ps at about 280 K and at 890 K. That of O in Al2O3 healed in one of its two runs, but the next lowest, at 23.7 eV, lasted, as did the other two."], "members": [{"member": "about 3° off [1 0 0], 61° from pointing at a bonded neighbour", "r²SCAN": 41.0}, {"member": "about 3° off [0 1 0], 48° from pointing at a bonded neighbour", "note": "At 24.8 eV the total energy drifted by +0.9 eV, or 4% of the kick.", "r²SCAN": 23.7}, {"member": "about 3° off [0 0 1], 50° from pointing at a bonded neighbour", "note": "At 20.6 eV the total energy drifted by +1.4 eV, or 7% of the kick.", "r²SCAN": 19.7}, {"member": "about 3° off [−1 0 0], 43° from pointing at a bonded neighbour", "note": "At 20.6 eV the total energy drifted by +0.7 eV, or 3% of the kick.", "r²SCAN": 19.7}, {"member": "about 3° off the line of one of its bonds, towards that neighbour, 3° from pointing at a bonded neighbour", "note": "At 32.6 eV a Hf–O distance fell to 1.20 Å, where these PAW files put two free atoms' energy 2.7 eV (8% of the kick) over that with all electrons. At 35.7 eV a Hf–O distance fell to 1.18 Å, where these PAW files put two free atoms' energy 3.1 eV (9% of the kick) over that with all electrons.", "r²SCAN": 34.2}, {"member": "about 3° off the line of one of its bonds, away from that neighbour, 43° from pointing at a bonded neighbour", "r²SCAN": 34.2}, {"member": "random direction 1, along [0.99 −1 −0.94], 71° from pointing at a bonded neighbour", "note": "At 13.1 eV the total energy drifted by +0.7 eV, or 5% of the kick. At 14.3 eV the total energy drifted by +1.6 eV, or 11% of the kick.", "r²SCAN": 13.7}, {"member": "random direction 2, along [1 0.07 0.37], 61° from pointing at a bonded neighbour", "r²SCAN": 26.0}, {"member": "random direction 3, along [1 0.58 −0.25], 31° from pointing at a bonded neighbour", "r²SCAN": 34.2}, {"member": "random direction 4, along [−1 0.34 0.28], 20° from pointing at a bonded neighbour", "note": "At 27.1 eV a Hf–O distance fell to 1.32 Å, where these PAW files put two free atoms' energy 1.1 eV (4% of the kick) over that with all electrons. At 29.7 eV a Hf–O distance fell to 1.30 Å, where these PAW files put two free atoms' energy 1.3 eV (4% of the kick) over that with all electrons.", "r²SCAN": 28.4}, {"member": "random direction 5, along [0.17 −1 0.28], 30° from pointing at a bonded neighbour", "r²SCAN": 34.2}, {"member": "random direction 6, along [−0.2 −0.29 −1], 33° from pointing at a bonded neighbour", "r²SCAN": 41.0}]}, {"quantity": "the threshold displacement energy for a vacancy and an interstitial, in eV", "methods_and_checks": ["Molecular dynamics in r²SCAN, in VASP, from rest, in cells of about 140 to 200 atoms. The damage may be among any of the crystal's elements, and not only the struck one. In oxides this method missed its check against measurements. It sets r²SCAN's least threshold for a vacancy and an interstitial, over 10 to 16 directions, against one study's least threshold for each atom, as measured by irradiation with electrons: Al in Al2O3, 16.4 against 18 eV (−9%, Radiation Effects 74, 181 (1983)); O in Al2O3, 21.6 against 76 eV (−72%, Radiation Effects 74, 181 (1983)); O in MgO, 19.7 against 49 eV (−60%, J. Chem. Phys. 90, 807 (1989)). Other measurements for O in Al2O3 run from 40 to 90 eV. The median error is 60%, against a pass mark of 25%. Of the 3 pairs whose measured values differ by a factor of 1.5 or more, 3 are in the right order, against a mark of 80%, and the error in their log ratios is 81% of those ratios' size, against a mark of 50%. That is 3 of the 6 atoms that were planned, and the rest were left out for their cost and their little use in chips. Our damage may be among any element and has to last only a picosecond or less, whereas a measurement is put down to one element, and sees only defects that last far longer. The cause of the miss isn't known. These lowest pairs were each run for 0.5 ps at about 280 K and at 890 K. That of O in Al2O3 healed in one of its two runs, but the next lowest, at 23.7 eV, lasted, as did the other two."], "members": [{"member": "about 3° off [1 0 0], 61° from pointing at a bonded neighbour", "r²SCAN": 41.0}, {"member": "about 3° off [0 1 0], 48° from pointing at a bonded neighbour", "note": "At 24.8 eV the total energy drifted by +0.9 eV, or 4% of the kick.", "r²SCAN": 23.7}, {"member": "about 3° off [0 0 1], 50° from pointing at a bonded neighbour", "note": "At 20.6 eV the total energy drifted by +1.4 eV, or 7% of the kick.", "r²SCAN": 19.7}, {"member": "about 3° off [−1 0 0], 43° from pointing at a bonded neighbour", "note": "At 20.6 eV the total energy drifted by +0.7 eV, or 3% of the kick.", "r²SCAN": 19.7}, {"member": "about 3° off the line of one of its bonds, towards that neighbour, 3° from pointing at a bonded neighbour", "note": "At 32.6 eV a Hf–O distance fell to 1.20 Å, where these PAW files put two free atoms' energy 2.7 eV (8% of the kick) over that with all electrons. At 35.7 eV a Hf–O distance fell to 1.18 Å, where these PAW files put two free atoms' energy 3.1 eV (9% of the kick) over that with all electrons.", "r²SCAN": 34.2}, {"member": "about 3° off the line of one of its bonds, away from that neighbour, 43° from pointing at a bonded neighbour", "r²SCAN": 34.2}, {"member": "random direction 1, along [0.99 −1 −0.94], 71° from pointing at a bonded neighbour", "note": "At 13.1 eV the total energy drifted by +0.7 eV, or 5% of the kick. At 14.3 eV the total energy drifted by +1.6 eV, or 11% of the kick.", "r²SCAN": 13.7}, {"member": "random direction 2, along [1 0.07 0.37], 61° from pointing at a bonded neighbour", "r²SCAN": 26.0}, {"member": "random direction 3, along [1 0.58 −0.25], 31° from pointing at a bonded neighbour", "r²SCAN": 34.2}, {"member": "random direction 4, along [−1 0.34 0.28], 20° from pointing at a bonded neighbour", "note": "At 27.1 eV a Hf–O distance fell to 1.32 Å, where these PAW files put two free atoms' energy 1.1 eV (4% of the kick) over that with all electrons. At 29.7 eV a Hf–O distance fell to 1.30 Å, where these PAW files put two free atoms' energy 1.3 eV (4% of the kick) over that with all electrons.", "r²SCAN": 28.4}, {"member": "random direction 5, along [0.17 −1 0.28], 30° from pointing at a bonded neighbour", "r²SCAN": 34.2}, {"member": "random direction 6, along [−0.2 −0.29 −1], 33° from pointing at a bonded neighbour", "r²SCAN": 41.0}]}, {"quantity": "the energy stored in the relaxed damage that the weakest damaging kick leaves, in eV", "methods_and_checks": ["Single points in VASP, without spin, on the damage that r²SCAN's molecular dynamics left, relaxed in r²SCAN. The members' damage may be of different kinds. These energies haven't been checked against measurements."], "members": [{"member": "about 3° off [1 0 0], 61° from pointing at a bonded neighbour", "r²SCAN": 5.59, "PBEsol": 5.41, "RPBE": 5.46, "HSE06": 5.73}, {"member": "about 3° off [0 1 0], 48° from pointing at a bonded neighbour", "note": "At 24.8 eV the total energy drifted by +0.9 eV, or 4% of the kick.", "r²SCAN": 4.92, "PBEsol": 4.74, "RPBE": 4.79, "HSE06": 5.08}, {"member": "about 3° off [0 0 1], 50° from pointing at a bonded neighbour", "note": "At 20.6 eV the total energy drifted by +1.4 eV, or 7% of the kick.", "r²SCAN": 5.34, "PBEsol": 5.17, "RPBE": 5.24, "HSE06": 5.53}, {"member": "about 3° off [−1 0 0], 43° from pointing at a bonded neighbour", "note": "At 20.6 eV the total energy drifted by +0.7 eV, or 3% of the kick.", "r²SCAN": 5.26, "PBEsol": 5.07, "RPBE": 5.07, "HSE06": 5.42}, {"member": "about 3° off the line of one of its bonds, towards that neighbour, 3° from pointing at a bonded neighbour", "note": "At 32.6 eV a Hf–O distance fell to 1.20 Å, where these PAW files put two free atoms' energy 2.7 eV (8% of the kick) over that with all electrons. At 35.7 eV a Hf–O distance fell to 1.18 Å, where these PAW files put two free atoms' energy 3.1 eV (9% of the kick) over that with all electrons.", "r²SCAN": 4.92, "PBEsol": 4.74, "RPBE": 4.78, "HSE06": 5.09}, {"member": "about 3° off the line of one of its bonds, away from that neighbour, 43° from pointing at a bonded neighbour", "r²SCAN": 5.39, "PBEsol": 5.21, "RPBE": 5.24, "HSE06": 5.58}, {"member": "random direction 1, along [0.99 −1 −0.94], 71° from pointing at a bonded neighbour", "note": "At 13.1 eV the total energy drifted by +0.7 eV, or 5% of the kick. At 14.3 eV the total energy drifted by +1.6 eV, or 11% of the kick.", "r²SCAN": 5.01, "PBEsol": 4.86, "RPBE": 4.9, "HSE06": 5.2}, {"member": "random direction 2, along [1 0.07 0.37], 61° from pointing at a bonded neighbour", "r²SCAN": 5.12, "PBEsol": 4.9, "RPBE": 4.96, "HSE06": 5.28}, {"member": "random direction 3, along [1 0.58 −0.25], 31° from pointing at a bonded neighbour", "r²SCAN": 5.34, "PBEsol": 5.17, "RPBE": 5.23, "HSE06": 5.52}, {"member": "random direction 4, along [−1 0.34 0.28], 20° from pointing at a bonded neighbour", "note": "At 27.1 eV a Hf–O distance fell to 1.32 Å, where these PAW files put two free atoms' energy 1.1 eV (4% of the kick) over that with all electrons. At 29.7 eV a Hf–O distance fell to 1.30 Å, where these PAW files put two free atoms' energy 1.3 eV (4% of the kick) over that with all electrons.", "r²SCAN": 4.91, "PBEsol": 4.74, "RPBE": 4.79, "HSE06": 5.07}, {"member": "random direction 5, along [0.17 −1 0.28], 30° from pointing at a bonded neighbour", "r²SCAN": 5.56, "PBEsol": 5.4, "RPBE": 5.46, "HSE06": 5.73}, {"member": "random direction 6, along [−0.2 −0.29 −1], 33° from pointing at a bonded neighbour", "r²SCAN": 5.73, "PBEsol": 5.52, "RPBE": 5.56, "HSE06": 5.88}], "agreement": {"margin": 0.2, "all methods": {"on_each_member's_sign": {"agree": 12, "disagree": 0}, "on_each_pair's_order": {"agree": 41, "disagree": 0, "too_close_to_tell": 25}}, "PBEsol against r²SCAN": {"on_each_member's_sign": {"agree": 12, "disagree": 0}, "on_each_pair's_order": {"agree": 44, "disagree": 0, "too_close_to_tell": 22}, "mean_difference": -0.18, "mean_absolute_difference_as_percent_of_the_mean_size": 3.4, "mean_absolute_difference_in_changes_between_members_as_percent_of_their_mean_size": 6.5}, "RPBE against r²SCAN": {"on_each_member's_sign": {"agree": 12, "disagree": 0}, "on_each_pair's_order": {"agree": 43, "disagree": 0, "too_close_to_tell": 23}, "mean_difference": -0.134, "mean_absolute_difference_as_percent_of_the_mean_size": 2.6, "mean_absolute_difference_in_changes_between_members_as_percent_of_their_mean_size": 10.1}, "HSE06 against r²SCAN": {"on_each_member's_sign": {"agree": 12, "disagree": 0}, "on_each_pair's_order": {"agree": 43, "disagree": 0, "too_close_to_tell": 23}, "mean_difference": 0.168, "mean_absolute_difference_as_percent_of_the_mean_size": 3.2, "mean_absolute_difference_in_changes_between_members_as_percent_of_their_mean_size": 5.7}}}]}